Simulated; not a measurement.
{"formula": "In4Bi", "space_group": "Cmce", "property": "orbital make-up of the electronic states", "method": {"name": "r²SCAN+rVV10, with Löwdin's projections of the states", "program": "our DFT code", "known_error": "In our tests on 61 crystals, our DFT code and VASP agreed within 0.05 eV on a centre and 1 point on a share nine times in ten, but another choice of orbitals often changes a share by 10 to 60% of itself, and typically moves a centre by 0.1 eV, or by 0.3 for an early metal's d and 0.7 for a metal's p."}, "notes": ["Our DFT code projects the states on free atoms' orbitals, made orthogonal by Löwdin's method, and our own script averages over energy, so counts and shares are approximate.", "A shell's centre is the mean energy of the middle 80% of its filled states, over all its element's atoms, and its marks are the means around their 10% and 90% points. Its count includes its share of the bonds, so a formally empty shell has one too.", "Energies are from the Fermi level, and states are counted down to −17 eV. A shell may have gaps between its marks, so its centre is a mean and needn't be a level. Weight in a distant band can pull a mark far out, and the centre too.", "Densities of states are of both spins, and are converged to about 5%, except beside narrow peaks and in dips. Those at the Fermi level are averaged over about 0.1 eV, so beside a steep edge they take in its tail.", "The rest of the states lies in shells that aren't named, such as most elements' outer s, or in no orbital, as between the atoms.", "These states are calculated without spin–orbit coupling, which would split Bi 6p and In 5p."], "caution": "The crystal's structure or ground state is in some doubt; see the notes after the results.", "values": {"filled_shells": {"In 5s": {"electrons_per_atom": 1.3, "centre_eV": -4.84, "lower_mark_eV": -8.2, "upper_mark_eV": -1.2}, "In 5p": {"electrons_per_atom": 1.7, "centre_eV": -3.45, "lower_mark_eV": null, "upper_mark_eV": -0.6}, "Bi 6s": {"electrons_per_atom": 1.7, "centre_eV": -10.68, "lower_mark_eV": -11.9, "upper_mark_eV": -4.1}, "Bi 6p": {"electrons_per_atom": 3.1, "centre_eV": -2.84, "lower_mark_eV": -6.4, "upper_mark_eV": -0.7}}, "states_at_the_fermi_level_per_eV_per_atom": 0.44, "mean_states_per_eV_per_atom_in_ranges_from_the_fermi_level": {"−1.5 to 0 eV": 0.46, "−0.3 to 0 eV": 0.39, "0 to 0.3 eV": 0.43, "0 to 1.5 eV": 0.46}, "shares_at_the_fermi_level_percent": {"In 5p": 57, "In 5s": 21, "Bi 6p": 15, "Bi 6s": 4, "the rest": 2}, "states_at_the_fermi_level_per_eV_per_atom_of_its_element": {"In 5s": 0.12, "In 5p": 0.32, "Bi 6s": 0.079, "Bi 6p": 0.34}}, "structure": {"cell": {"a": 14.518, "b": 6.354, "c": 6.256}, "sites": [["In", "16g", 0.1514, 0.1756, 0.3281], ["Bi", "4a", 0, 0, 0]], "relaxed_in": "r²SCAN+rVV10", "starting_structure": "a calculated one from the Alexandria database"}, "ground_state": {"method": "r²SCAN+rVV10", "program": "our DFT code", "energy_above_hull_meV_per_atom": 37, "magnetic_order": "none"}, "notes_on_the_results": {"notes": ["Part of In 5p lies far down, among the s bands, which pull its lower mark down to −8.9 eV, so that isn't given as a value.", "Within 1.5 eV of the Fermi level the density of states, per eV and atom and averaged over about 0.1 eV, is highest (0.53) at +0.95 eV. Within 1.5 eV of the Fermi level it is lowest (0.37) at −0.20 eV.", "The remaining notes are on the crystal's structure and ground state.", "The crystal's relaxation moved far from the starting structure."]}, "run_times": {"this_property": ["Our DFT code, r²SCAN+rVV10 single point with density of states (10 atoms, 6×6×6 k-mesh, 11×11×11 k-mesh for the density of states): 61 s on 16 vCPUs (Intel Xeon)."]}}